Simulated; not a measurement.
{"formula": "Sc2Ti4Ni3N3", "space_group": "C2/c", "property": "Bader charges", "method": {"name": "r²SCAN, with Bader's analysis of the density", "program": "our DFT code", "known_error": "In our tests on over 100 crystals, our DFT code's and VASP's mean charges of an element differed by 0.01 e in the median, and by about 0.3 e at most, in perchlorates, where our DFT code's match a calculation with all the electrons."}, "notes": ["A Bader charge is not an oxidation state: in a salt it's usually smaller, and in an alloy it also counts how the atoms share the space.", "Our own script averages the atoms' charges, and gives any maximum of the density on a bond between two like atoms of a non-metal or metalloid to those atoms.", "Electrons between the atoms, as in an electride, count as an atom's unless the density has a maximum there."], "values": {"mean_charges_e": {"Sc": 1.62, "Ti": 1.5, "Ni": -1.24, "N": -1.84}, "mean_basin_volumes_Å3": {"Sc": 10.6, "Ti": 9.2, "Ni": 18.2, "N": 11.8}}, "structure": {"cell": {"a": 8.978, "b": 5.186, "c": 13.069, "beta": 103.61}, "sites": [["Sc", "8f", 0.0413, 0.0828, 0.8808], ["Ti", "8f", 0.1123, 0.4106, 0.088], ["Ti", "8f", 0.2235, 0.4184, 0.4123], ["Ni", "4e", 0, 0.4289, 0.25], ["Ni", "8f", 0.2444, 0.1606, 0.25], ["N", "4c", 0.25, 0.25, 0], ["N", "8f", 0.0842, 0.2525, 0.5]], "relaxed_in": "r²SCAN", "starting_structure": "a calculated one from the Open Quantum Materials Database"}, "ground_state": {"method": "r²SCAN", "program": "our DFT code", "energy_above_hull_meV_per_atom": 102, "magnetic_order": "none"}, "run_times": {"this_property": ["Our DFT code, r²SCAN single point with Bader charges (24 atoms, 300 k-points): 1.9 min on 16 vCPUs (Intel Xeon)."]}}